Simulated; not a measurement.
{"formula": "SrMnO2I", "space_group": "Cmcm", "property": "band gap", "method": {"name": "HSE06, without phonons or spin–orbit coupling, but for the values that name the coupling", "program": "dft", "known_error": "In our tests on 44 magnetic insulators of 3d metals, HSE06 missed the measured gap, mostly an edge of absorption, by 0.7 eV on average, and was usually too wide."}, "notes": ["Whether the gap is direct is judged in the zone of the magnetic cell, which is twice as large as the crystal's primitive cell and folds its bands.", "Excitations within a partly filled d shell can absorb light far below this gap.", "That is with the moments along c, and is only an estimate, since a magnet's band edges may be other states in the two methods.", "The remaining notes are on the crystal's structure and ground state.", "r²SCAN+U can choose the wrong magnetic order, or give one to a crystal that really has none."], "values": {"band_gap_eV": 3.58, "gap_type": "direct", "least_direct_gap_eV": 3.58, "band_gap_with_spin_orbit_eV": 3.43, "sizes_of_the_largest_moments_within_atomic_spheres_μB": {"Mn": 3.25}}, "structure": {"cell": {"a": 5.884, "b": 13.241, "c": 5.535}, "sites": [["Sr", "4c", 0, 0.1024, 0.25], ["Mn", "4c", 0, 0.4927, 0.25], ["O", "8e", 0.28, 0, 0], ["I", "4c", 0, 0.7433, 0.25]], "relaxed_in": "r²SCAN+U (U = 1.7 eV on Mn)", "starting_structure": "a calculated one from the Alexandria database"}, "ground_state": {"method": "r²SCAN+U", "program": "dft", "energy_above_hull_meV_per_atom": 0, "band_gap_eV": 2.55, "band_gap_with_spin_orbit_eV": 2.4, "magnetic_order": "antiferromagnetic"}, "notes_on_the_results": {"notes": ["The gap with spin–orbit coupling is HSE06's, less the 0.15 eV that the coupling takes from the gap in r²SCAN+U on this structure."]}, "run_times": {"this_property": ["HSE06 single point with band energies (20 atoms, 18 k-points, bands at 6 k-points, spin-polarised): 42 s on 16 vCPUs (AMD EPYC)."]}}